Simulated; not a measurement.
{"formula": "Fr2Np2O7", "space_group": "C2/m", "property": "relaxed structure and formation energy", "method": {"name": "r²SCAN", "program": "dft", "known_error": "On compounds of Pa to Cm in our tests, with or without rVV10, it missed over 50 measured formation enthalpies by 0.07 to 0.08 eV per atom and 147 volumes by 2.2% on average."}, "notes": ["DFT took every step of the relaxation. No distortion of lower symmetry was looked for, except any that an order of spins or orbitals brings, so the crystal may be unstable against one.", "The values with spin–orbit coupling rest on a further run, with no atom moved and the spins started along c. All the others leave it out. With Pa to Cm we haven't tested the coupling's effect on the formation energy against measurement, and it can differ much between functionals and between programs.", "The hull is built from a list of measured and predicted phases of these elements, in the same method. Most of those were relaxed by a learned potential and then loosely by DFT, which in a few left the potential's cell as it was.", "A label such as O1 counts that element's sites, in the structure's order.", "The formation energy is relative to bcc Fr (a calculated form, as the solid has never been made), α-Np and O₂ molecules.", "Our list of phases has no other structure of this formula, so none was compared.", "Nearly all the compounds of Fr from which the hull is built are copies of like elements' compounds, so a missing competing phase is likelier than usual.", "A partly filled 5f shell has several states in r²SCAN, and a calculation can end in one that is up to 0.1 eV per atom above the lowest, with another gap and another ranking of the magnetic orders.", "The moments on neptunium are the spins alone, without the orbital moment, which opposes the spin and is usually as large or larger. The real moments on neptunium, and their order, may be quite different, or they may vanish.", "Francium and neptunium have no stable isotopes, so this crystal is radioactive.", "With spin–orbit coupling a gap in r²SCAN is usually too narrow, so it needn't be nearer the real one than the gap without.", "r²SCAN can choose the wrong magnetic order, or give one to a crystal that really has none."], "values": {"formation_energy_eV_per_atom": -2.809, "energy_above_hull_meV_per_atom": 0, "band_gap_eV": 1.07, "gap_is_direct": false, "least_direct_gap_eV": 1.2, "density_g_per_cm3": 7.75, "volume_Å3_per_atom": 20.11, "magnetic_order": "antiferromagnetic", "kind_of_order_is_decided_in_this_method": true, "net_moment_μB_per_formula_unit": 0.0, "formation_energy_with_spin_orbit_eV_per_atom": -2.842, "band_gap_with_spin_orbit_eV": 0.67, "dimensions_of_bonding": 3, "is_polar": false, "nearest_neighbours_Å": {"Np–O": 1.83, "Fr–O": 3.01}, "neighbours": {"Fr": "9 O at 3.01 to 3.56 Å [1 more O at 3.78 Å]", "Np": "6 O (2 at 1.83, 1 at 2.16 and 3 at 2.27 Å, the nearest two 180° apart) [NpO₆ octahedron, uneven bonds, angles 76 to 104°]", "O1": "2 Np at 2.16 Å (180° apart) and 4 Fr at 3.56 Å", "O2": "1 Np at 1.83 Å and 4 Fr (2 at 3.35 and 2 at 3.40 Å)", "O3": "1 Np at 1.83 Å and 3 Fr (1 at 3.01 and 2 at 3.11 Å)", "O4": "3 Np at 2.27 Å"}, "shortest_distances_of_other_pairs_Å": {"Np–Np": 3.59, "Fr–Fr": 3.78}, "lowest_mixture_of_other_formulas": [{"formula": "FrNp2O6", "space_group": "P-1", "share_of_atoms": 0.409, "formation_energy_eV_per_atom": -3.03, "structure_is_by_analogy": true}, {"formula": "Fr2NpO4", "space_group": "I4/mmm", "share_of_atoms": 0.318, "formation_energy_eV_per_atom": -2.641, "structure_is_by_analogy": true}, {"formula": "FrNpO4", "space_group": "P4/mmm", "share_of_atoms": 0.273, "formation_energy_eV_per_atom": -2.59, "structure_is_by_analogy": true}], "energy_above_that_mixture_meV_per_atom": -23}, "structure": {"cell": {"a": 14.321, "b": 4.392, "c": 7.679, "beta": 113.65}, "sites": [["Fr", "4i", 0.4, 0, 0.6019], ["Np", "4i", 0.1491, 0, 0.9909], ["O", "2a", 0, 0, 0], ["O", "4i", 0.093, 0, 0.7313], ["O", "4i", 0.2041, 0, 0.2504], ["O", "4i", 0.3103, 0, 0.0026]], "relaxed_in": "r²SCAN", "before_relaxation": {"source": "a guess, made by putting other elements into another crystal's structure, with its cell estimated from like compounds, by learned potentials and a fit to DFT's volumes", "space_group": "C2/m", "cell": {"a": 14.494, "b": 4.375, "c": 7.692, "beta": 113.03}, "sites": [["Fr", "4i", 0.3997, 0, 0.5948], ["Np", "4i", 0.1487, 0, 0.9921], ["O", "2a", 0, 0, 0], ["O", "4i", 0.0923, 0, 0.7281], ["O", "4i", 0.2024, 0, 0.2561], ["O", "4i", 0.3109, 0, 0.0026]]}}, "notes_on_the_results": {"notes": ["Through its 6 O, Np shares edges with 2 Np, and corners with 3 Np (Np–O–Np 151 to 180°). That count leaves out Fr.", "The relaxed crystal is itself among the listed phases, one built by analogy with a form of Cs₂U₂O₇.", "The band gap is indirect, from the zone-boundary point k = (0.5, 0.5, −0.5) to the zone-boundary point k = (0, 0, 0.5). The least direct gap lies at a point near k = (0, 0.09, 0.44). r²SCAN puts the filled 5f levels of neptunium too high and the empty ones too low, so the real gap may be much wider than r²SCAN's, as it was by 1.5 to 2 eV in our tests of three dioxides. Here k is in the reciprocal axes of the conventional cell."]}, "run_times": {"relaxation_and_ground_state": ["r²SCAN single point, 4 runs (11 atoms): from 27 s (96 k-points, light settings) to 70 s (96 k-points, spin-polarised, light settings) on 4 vCPUs (Intel Xeon), summing to 3.6 min.", "r²SCAN single point, 25 runs (spin-polarised): from 19 s (22 atoms, 48 k-points, light settings) to 1.7 min (11 atoms, 200 k-points) on 16 vCPUs (Intel Xeon), summing to 22 min.", "r²SCAN relaxation (11 atoms, 96 k-points, spin-polarised, 8 steps): 2.1 min on 16 vCPUs (Intel Xeon).", "r²SCAN single point with band energies, 2 runs (11 atoms, 200 k-points, spin-polarised): 1.7 min (bands at 67 k-points) and 1.9 min (bands at 112 k-points) on 16 vCPUs (Intel Xeon).", "r²SCAN single point with band energies (11 atoms, 36 k-points, bands at 13 k-points, spin-polarised): 1.7 min on 4 vCPUs (Intel Xeon).", "r²SCAN+SOC single point with band energies, 2 runs (11 atoms, 36 k-points): 1.7 min (bands at 13 k-points) and 19 min (with a search for the band edges over many further k-points) on 16 vCPUs (Intel Xeon).", "Together these used 13 vCPU-hours."]}}